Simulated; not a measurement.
{"formula": "Nb2CoIr9", "space_group": "P4/mmm", "property": "band gap", "method": {"name": "HSE06, without phonons or spin–orbit coupling", "program": "dft", "known_error": "In our tests HSE06 closed several narrow gaps, of up to 0.3 eV, and an optical one of 0.75 eV. A zero can also be false where the real crystal has a lower symmetry."}, "notes": ["The remaining notes are on the crystal's structure and ground state.", "r²SCAN puts the magnetic metals Cr, Fe and Co too low in energy beside many of their compounds, so one that has been made can seem unstable, most of all where that element is among its competing phases.", "r²SCAN can give a metal moments that are too large, or that the real one lacks, and can choose the wrong order."], "structure": {"cell": {"a": 3.871, "c": 11.571}, "sites": [["Nb", "2g", 0, 0, 0.3283], ["Co", "1a", 0, 0, 0], ["Ir", "1c", 0.5, 0.5, 0], ["Ir", "2e", 0, 0.5, 0.5], ["Ir", "2h", 0.5, 0.5, 0.3319], ["Ir", "4i", 0, 0.5, 0.1629]], "relaxed_in": "r²SCAN", "starting_structure": "a calculated one from the Alexandria database"}, "values": {"band_gap_eV": 0.0}, "ground_state": {"method": "r²SCAN", "program": "dft", "energy_above_hull_meV_per_atom": 35, "band_gap_eV": 0.0, "band_gap_with_spin_orbit_eV": 0.0, "magnetic_order": "antiferromagnetic"}, "run_times": {"this_property": ["HSE06 single point with band energies (24 atoms, 50 k-points, bands at 8 k-points, spin-polarised): 79 s on 32 vCPUs (AMD EPYC).", "HSE06 single point (24 atoms, 50 k-points, spin-polarised): 2.1 min on 16 vCPUs (AMD EPYC).", "Together these used 77 vCPU-minutes."]}}